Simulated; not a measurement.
{"formula": "CeAsP4", "space_group": "P2_1/m", "property": "magnetic ground state among collinear orders", "method": {"name": "r²SCAN", "program": "dft", "known_error": "On compounds of Ce, Yb and the actinides in our tests, it told rightly whether a magnet has a net moment or is an antiferromagnet in 29 of 41, and gave moments to 30 of 43 that have no magnetic order. Its competing phases and elements may have used any of our builds. Put on one zero, their energies agreed within 0.13 meV per atom in nine of ten, but about one magnetic run in fifty ended in another state."}, "notes": ["The moments are spins alone, and a site's is that within a sphere whose radius is about 0.4 of its atom's shortest bond.", "r²SCAN leaves the 4f electron of trivalent Ce at the Fermi level, which can make an insulator a metal. A partly filled 4f shell has several states in r²SCAN, and a calculation can end in one that is up to 0.1 eV per atom above the lowest.", "In our tests on intermetallic compounds and pnictides of trivalent Ce, HSE06 closed so narrow a gap in about half, and widened it in most others. So the gap in r²SCAN can be too wide as well as too narrow, and the crystal may be a metal.", "The moment on Ce is the spin alone, without the orbital moment, which opposes the spin and is usually larger."], "caution": "Some of these results are doubtful; see the notes after them.", "values": {"magnetic_order": "ferromagnetic", "kind_of_order_is_decided_in_this_method": false, "net_moment_μB_per_formula_unit": 1.0, "magnetisation_T": 0.086, "site_moments_μB": {"Ce": 0.98}, "list_of_orders": [{"order": "spins opposed in all of the Ce–Ce pairs at 5.05 Å, half at 5.15 Å and all at 5.57 Å", "energy_meV_per_magnetic_atom": -13.3}, {"order": "spins opposed in all of the Ce–Ce pairs at 5.05 Å, all at 5.15 Å and all at 5.57 Å", "energy_meV_per_magnetic_atom": -0.2}, {"order": "spins opposed in none of the Ce–Ce pairs at 5.05 Å, half at 5.15 Å and none at 5.57 Å", "energy_meV_per_magnetic_atom": -0.2}, {"order": "spins opposed in none of the Ce–Ce pairs at 5.05 Å, half at 5.15 Å and all at 5.57 Å", "energy_meV_per_magnetic_atom": -0.1}, {"order": "parallel spins", "energy_meV_per_magnetic_atom": 0}]}, "structure": {"cell": {"a": 5.084, "b": 9.803, "c": 5.552, "beta": 102.43}, "sites": [["Ce", "2e", -0.0073, 0.25, 0.3522], ["As", "2e", 0.285, 0.25, 0.9084], ["P", "4f", 0.2949, 0.5273, 0.3994], ["P", "4f", 0.3788, 0.5847, 0.0482]], "relaxed_in": "r²SCAN", "starting_structure": "a calculated one, made by putting other elements into a structure from the Materials Project or the Crystallography Open Database and relaxing it with the learned potential PET-OMat"}, "ground_state": {"method": "r²SCAN", "program": "dft", "energy_above_hull_meV_per_atom": 6}, "notes_on_the_results": {"notes": ["By their coarse meshes of k-points, the list's energies can be several meV off.", "The magnetic order is undecided, since the lowest states are too close to rank with confidence. One of them has opposed spins and no net moment, and the values are for another.", "No state is clearly lower than this one, of those found from 13 collinear starts. The list's distances and energies, per Ce, are from rougher runs with fewer k-points, on the structure relaxed from parallel spins. With the two compared states relaxed and with the full k-points, the best other state lies 0.1 meV per Ce lower. That is so slight that parallel spins are shown by convention. The list leaves out further states, from −0.1 up."]}}